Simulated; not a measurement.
{"formula": "Cu2HgSnS4", "space_group": "I-42m", "property": "point defect", "of": {"defect": "Al on Sn's site"}, "method": {"name": "HSE06 supercell at one k-point, with the atoms held where r²SCAN left them after a search in PBEsol, and corrected for its size", "program": "VASP 6.6.1, with our DFT code for the band gap and the permittivities, and pydefect 0.10.1 for the correction", "known_error": "Only two deep acceptors' levels were checked, which were 0.06 and 0.13 eV deeper than measured; those tests had no host whose gap r²SCAN closes."}, "notes": ["A shallow level's depth isn't the hybrid's own, since the model takes its mass and permittivity from the study in r²SCAN.", "The remaining notes are on the crystal's structure and ground state.", "r²SCAN puts Cu's and Ag's filled d levels too high, so such a compound's gap is typically 0.6 to 1.1 eV too narrow, and can close."], "caution": "Some of these results are doubtful; see the notes after them.", "structure": {"cell": {"a": 5.587, "c": 10.934}, "sites": [["Cu", "4d", 0, 0.5, 0.25], ["Hg", "2a", 0, 0, 0], ["Sn", "2b", 0, 0, 0.5], ["S", "8i", 0.2399, 0.2399, 0.3588]], "relaxed_in": "r²SCAN", "starting_structure": "a calculated one from the Materials Project"}, "values": {"host_band_gap_eV": 0.69, "stable_charges": [0, -1], "transition_levels": [{"charges": "0/-1", "above_valence_band_eV": 0.03, "below_conduction_band_eV": 0.66, "kind": "shallow acceptor"}]}, "ground_state": {"method": "r²SCAN", "program": "our DFT code", "energy_above_hull_meV_per_atom": 6, "magnetic_order": "none"}, "notes_on_the_results": {"notes": ["Charges from +1 to −1 were calculated, in a supercell of 48 atoms whose images lie 10.4 Å apart. There, at one mean-value k-point, away from Γ, VASP relaxed six defect structures with PBEsol, and then, with r²SCAN, the best at each charge that the defect held. A relaxation stops, often at its first step in the second functional, once it is predicted to gain under 4 meV more in the first or 8 meV in the second, and that gain is counted. One that runs out of steps may have up to 50 meV left. The size correction (after Kumagai and Oba) uses a static permittivity of 18.3 to 18.4 by axis, from our DFT code's perturbation theory with r²SCAN. That functional gives this crystal next to no gap, so the permittivity is a rough one, from a coarse k-mesh that avoids the points of high symmetry.", "VASP then ran HSE06 on two of the defect's structures and on the perfect cell, with the atoms held. Those are the states that were stable in r²SCAN or might become so, and the hybrid hasn't tested any other charge. The valence-band top is the perfect cell's highest level, moved by r²SCAN's step from its k-point to the true top, and the gap of 0.7 eV is HSE06's by our DFT code. Spin–orbit coupling is left out, and may narrow that gap by up to a few tenths of an eV.", "As the Fermi level rises through the gap, the defect's charge goes from 0 to −1. (0/−1) is shallow: no deeper state of its hole was found, and a hydrogen-like model with a calculated band mass of 0.85 free-electron masses binds it by roughly 0.034 eV. No positive state was found to be stable in the gap.", "Counting from the valence-band top, the study from r²SCAN's energies, in the same gap, has (0/−1) shallow, about 0.034 eV from the valence-band top by a hydrogen-like model.", "At a charge of −1, it has 4 S at 2.28 Å, where Sn had 4 S at 2.44 Å.", "In HSE06 some of the charge is in a band at a charge of 0, so that state is left out.", "These further numbers aren't settled. A state at a charge of 0 isn't counted, since some of the charge is in a band. If it is counted, then by HSE06's own states, at 0 and −1, (0/−1) lies 0.11 eV above the valence-band top. The energy of so spread a hole depends on the cell. At its one k-point, the perfect crystal's highest filled level lies 0.13 eV below the valence-band top, and the hole gains up to 0.13 eV by exchange with itself.", "With so narrow a gap in r²SCAN the bands are far from parabolic, so the band mass is rough, and so is a shallow level's depth. Only the nearest neighbours are listed, so longer bonds may be left out.", "In r²SCAN the crystal's bands meet or nearly do, so its step to the valence-band top is rough."]}, "run_times": {"this_property": ["Our DFT code, r²SCAN single point (8 atoms, 75 k-points): 6 s on 4 vCPUs (AMD EPYC).", "Our DFT code, HSE06 single point with band energies, 2 runs (8 atoms, 5×5×5 k-mesh): 45 s (bands at 1 k-point) and 64 s (bands at 3 k-points) on 16 vCPUs (AMD EPYC).", "Our DFT code, HSE06 single point (8 atoms, 5×5×5 k-mesh): 38 s on 16 vCPUs (AMD EPYC).", "Our DFT code, r²SCAN single point with band energies (8 atoms, 147 k-points, bands at 4 k-points): 13 s on 4 vCPUs (Intel Xeon).", "Our DFT code, r²SCAN DFPT permittivity and Born charges with their ground state (8 atoms, 75 k-points): 9.5 min on 4 vCPUs (AMD EPYC).", "Our DFT code, r²SCAN DFPT Γ-point phonons with their ground state (8 atoms, 75 k-points): 7.8 min on 16 vCPUs (AMD EPYC).", "pydefect, finite-size charge corrections, 6 runs: 2 to 3 s each on 4 vCPUs (AMD EPYC), summing to 16 s.", "Its runs, timed or not, include those on the perfect crystal, and the semilocal search for the defect's structures."]}}